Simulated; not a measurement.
{"formula": "Hf6P2N", "space_group": "C2/m", "property": "orbital make-up of the electronic states", "method": {"name": "r²SCAN, with Löwdin's projections of the states", "program": "our DFT code", "known_error": "In our tests on 61 crystals, our DFT code and VASP agreed within 0.05 eV on a centre and 1 point on a share nine times in ten, but another choice of orbitals often changes a share by 10 to 60% of itself, and typically moves a centre by 0.1 eV, or by 0.3 for an early metal's d and 0.7 for a metal's p."}, "notes": ["Our DFT code projects the states on free atoms' orbitals, made orthogonal by Löwdin's method, and our own script averages over energy, so counts and shares are approximate.", "A shell's centre is the mean energy of the middle 80% of its filled states, over all its element's atoms, and its marks are the means around their 10% and 90% points. Its count includes its share of the bonds, so a formally empty shell has one too.", "What a shell has below the lowest energy that is counted, as in the 2s bands of N, O and F, is left out, so its count can be short.", "Energies are from the Fermi level, and states are counted down to −12 eV. A shell may have gaps between its marks, so its centre is a mean and needn't be a level. Weight in a distant band can pull a mark far out, and the centre too.", "Densities of states are of both spins, and are converged to about 5%, except beside narrow peaks and in dips. Those at the Fermi level are averaged over about 0.1 eV, so beside a steep edge they take in its tail.", "The rest of the states lies in shells that aren't named, such as most elements' outer s, or in no orbital, as between the atoms. Most metals' empty p shells aren't projected on, so their neighbours' counts and shares take in part of that weight.", "These states are calculated without spin–orbit coupling, which would split Hf 5d."], "values": {"filled_shells": {"Hf 5d": {"electrons_per_atom": 3.0, "centre_eV": -2.33, "lower_mark_eV": -6.1, "upper_mark_eV": -0.4}, "P 3p": {"electrons_per_atom": 3.6, "centre_eV": -4.47, "lower_mark_eV": -6.3, "upper_mark_eV": -2.3}, "N 2p": {"electrons_per_atom": 4.0, "centre_eV": -5.33, "lower_mark_eV": -6.6, "upper_mark_eV": -3.5}}, "states_at_the_fermi_level_per_eV_per_atom": 0.43, "mean_states_per_eV_per_atom_in_ranges_from_the_fermi_level": {"−1.5 to 0 eV": 0.67, "−0.3 to 0 eV": 0.51, "0 to 0.3 eV": 0.45, "0 to 1.5 eV": 0.45}, "shares_at_the_fermi_level_percent": {"Hf 5d": 87, "P 3p": 3, "N 2p": 2, "the rest": 8}, "states_at_the_fermi_level_per_eV_per_atom_of_its_element": {"Hf 5d": 0.56, "P 3p": 0.056, "N 2p": 0.063}}, "structure": {"cell": {"a": 10.76, "b": 3.425, "c": 8.306, "beta": 91.04}, "sites": [["Hf", "4i", 0.0604, 0, 0.7465], ["Hf", "4i", 0.3595, 0, 0.5573], ["Hf", "4i", 0.3647, 0, 0.9503], ["P", "4i", 0.2501, 0, 0.2497], ["N", "2a", 0, 0, 0]], "relaxed_in": "r²SCAN", "starting_structure": "a calculated one, made by putting other elements into a structure from the Materials Project or the Crystallography Open Database and relaxing it with the learned potential PET-OMat"}, "ground_state": {"method": "r²SCAN", "program": "our DFT code", "energy_above_hull_meV_per_atom": 19, "magnetic_order": "none"}, "notes_on_the_results": {"notes": ["Within 1.5 eV of the Fermi level the density of states, per eV and atom and averaged over about 0.1 eV, is highest (0.94) at −1.30 eV. It stays above half of that from −1.98 to −0.08 eV, which reaches beyond those 1.5 eV. Within 1.5 eV of the Fermi level it is lowest (0.31) at +0.70 eV."]}, "run_times": {"this_property": ["Our DFT code, r²SCAN single point with density of states (9 atoms, 605 k-points, 3,200-point k-mesh for the density of states): 61 s on 16 vCPUs (AMD EPYC)."]}}